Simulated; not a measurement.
{"formula": "KYCdCl6", "space_group": "P-31c", "property": "band gap under pressure", "method": {"name": "r²SCAN+rVV10, from cells of slightly less and more volume with the shape and atoms relaxed, at 0 K", "program": "dft", "known_error": "In our tests of r²SCAN on nine mostly stiff crystals without moments, the gap's dE/d ln V was on average 1.0 eV from the measured one and its dE/dP 7 meV per GPa, though a soft crystal's error per GPa can be many times that."}, "notes": ["The remaining notes are on the crystal's structure and ground state.", "The gap of a halide in r²SCAN+rVV10 is typically 25 to 35% too narrow, by our tests."], "caution": "Some of these results are doubtful; see the notes after them.", "values": {"gap_slope_with_pressure_meV_per_GPa": 57.5, "gap_slope_with_log_volume_eV": -0.96, "least_direct_gap_slope_with_log_volume_eV": -0.96, "hydrostatic_bulk_modulus_GPa": 16.6}, "structure": {"cell": {"a": 6.84, "c": 13.135}, "sites": [["K", "2b", 0, 0, 0], ["Y", "2c", "1/3", "2/3", 0.25], ["Cd", "2d", "2/3", "1/3", 0.25], ["Cl", "12i", -0.0011, 0.3687, 0.1354]], "relaxed_in": "r²SCAN+rVV10", "starting_structure": "a calculated one from the Alexandria database"}, "ground_state": {"method": "r²SCAN+rVV10", "program": "dft", "energy_above_hull_meV_per_atom": 24, "band_gap_eV": 4.94, "magnetic_order": "none"}, "notes_on_the_results": {"notes": ["With 2% less and more volume (steps of 0.02 in ln V), and the shape and atoms relaxed, the pressure changes by +0.36 and −0.31 GPa, which is a bulk modulus of 16.6 GPa. Each 1% of volume changes a by 0.07% and c by 0.86%.", "The r²SCAN+rVV10 gap changes by +19 meV when squeezed and by −19 meV when stretched, so dE/d ln V is −0.96 eV and dE/dP is 57.5 meV per GPa.", "The gap stays direct, so the least direct gap has nearly the same slope.", "A slope of under 1 eV in the volume is within the method's error, so even its sign is unsure."]}, "run_times": {"this_property": ["r²SCAN+rVV10 relaxation in a fixed cell, 5 runs (18 atoms, 75 k-points): from 11 s (1 step) to 22 s (4 steps) on 16 vCPUs (Intel Xeon), summing to 72 s.", "r²SCAN+rVV10 single point with band energies, 3 runs (18 atoms, 32 k-points, bands at 18 k-points): 6 to 10 s each on 16 vCPUs (Intel Xeon), summing to 25 s.", "Together these used 26 vCPU-minutes."]}}